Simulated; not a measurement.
{"formula": "PdSn6Bi2", "space_group": "P-62m", "property": "electric field gradients and quadrupole couplings", "method": {"name": "r²SCAN+rVV10", "program": "our DFT code", "known_error": "In our tests on 74 crystals, 83 quadrupole couplings of various elements lay typically 10% from the measured ones, and within 25% four times in five, though small ones can be far off."}, "notes": ["The gradients are for atoms at rest. Vzz is the tensor's principal value of largest size. A coupling is the size of eQVzz/h, for the isotope's tabulated quadrupole moment Q (Stone, IAEA, INDC(NDS)-0833, 2021, and for Bi arXiv:2503.19488). A site's number counts its element's sites in the structure's order. The gradients are calculated with harder PAW data than usual, which can change the gradients at elements other than Bi by about a tenth.", "Spin–orbit coupling is left out, which can move the gradients at and beside Sn and Bi. In our tests it moved some heavy elements' by next to nothing, and Bi's in Bi₂Se₃ by over half.", "The gradient at Pd is what is left of large parts that cancel. In our repeats of gradients over 0.3 × 10²¹ V/m² that passed our other checks, our DFT code's and VASP's sizes differed by over a quarter at 3 of 36 sites of Pd and 12 of 55 of Pt."], "caution": "Some of these results are doubtful; see the notes after them.", "values": {"sites": {"Pd": {"Vzz_1e21_V_per_m2": -0.83, "asymmetry": 0.0, "isotope": "105Pd", "quadrupole_coupling_size_MHz": 13.2, "highest_NQR_line_MHz": 3.97}, "Sn1": {"Vzz_1e21_V_per_m2": -4.92, "asymmetry": 0.93}, "Sn2": {"Vzz_1e21_V_per_m2": 5.22, "asymmetry": 0.53}, "Bi": {"Vzz_1e21_V_per_m2": -27.3, "asymmetry": 0.0, "Vzz_axis": "along c", "isotope": "209Bi", "quadrupole_coupling_size_MHz": 279, "highest_NQR_line_MHz": 46.5}}}, "structure": {"cell": {"a": 8.157, "c": 4.229}, "sites": [["Pd", "1a", 0, 0, 0], ["Sn", "3f", 0.3543, 0, 0], ["Sn", "3g", 0.767, 0, 0.5], ["Bi", "2d", "1/3", "2/3", 0.5]], "relaxed_in": "r²SCAN+rVV10", "starting_structure": "a calculated one from the Alexandria database"}, "ground_state": {"method": "r²SCAN+rVV10", "program": "our DFT code", "energy_above_hull_meV_per_atom": 121, "magnetic_order": "none"}, "notes_on_the_results": {"notes": ["By Löwdin's projections, Bi's p orbital along the axis of Vzz holds 1.09 electrons, and the two across it 0.96 each on average. These counts move charge from anions to cations, so they compare only between sites with like neighbours, and to about 0.03 electron. In our tests an imbalance of under 0.2 electron followed the gradient poorly.", "At Pd, Sn1 and Sn2, a coarser mesh of k-points may change the gradient by up to a quarter, or by 0.04 × 10²¹ V/m² where it is small.", "Where the asymmetry is near 1, Vzz's sign and axis say little."]}, "run_times": {"this_property": ["Our DFT code, r²SCAN+rVV10 single point with electric field gradients, 2 runs (9 atoms, 800 eV cutoff): 50 s (960 k-points) and 70 s (1,900 k-points) on 16 vCPUs (AMD EPYC).", "Our DFT code, r²SCAN+rVV10 single point (9 atoms, 432 k-points): 35 s on 4 vCPUs (AMD EPYC).", "Together these used 34 vCPU-minutes."]}}